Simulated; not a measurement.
{"formula": "Pd12Au6Sb", "space_group": "R-3", "property": "electric field gradients and quadrupole couplings", "method": {"name": "r²SCAN", "program": "our DFT code", "known_error": "These runs use's own PAW data, which differ from the ground state's."}, "notes": ["The gradients are for atoms at rest. Vzz is the tensor's principal value of largest size. A coupling is the size of eQVzz/h, for the isotope's tabulated quadrupole moment Q (Stone, IAEA, INDC(NDS)-0833, 2021). A site's number counts its element's sites in the structure's order.", "Spin–orbit coupling is left out, which can move the gradients at and beside Au and Sb. In our tests it moved some heavy elements' by next to nothing, and Bi's in Bi₂Se₃ by over half."], "caution": "Some of these results are doubtful; see the notes after them.", "values": {"sites": {"Pd1": {"Vzz_1e21_V_per_m2": 3.65, "asymmetry": 0.55, "isotope": "105Pd", "quadrupole_coupling_size_MHz": 58.2, "highest_NQR_line_MHz": 16.6}, "Pd2": {"Vzz_1e21_V_per_m2": 4.04, "asymmetry": 0.42, "isotope": "105Pd", "quadrupole_coupling_size_MHz": 64.5, "highest_NQR_line_MHz": 18.7}, "Au": {"Vzz_1e21_V_per_m2": -0.9, "asymmetry": 0.47, "Vzz_axis": "at 54° to its shortest bond (to Pd)", "isotope": "197Au", "quadrupole_coupling_size_MHz": 11.9, "highest_NQR_line_MHz": 6.18}, "Sb": {"Vzz_1e21_V_per_m2": 0.94, "asymmetry": 0.0, "isotope": "121Sb", "quadrupole_coupling_size_MHz": 12.3, "highest_NQR_line_MHz": 3.69}}}, "structure": {"cell": {"a": 12.294, "c": 6.939}, "sites": [["Pd", "18f", 0.0179, 0.1393, 0.6683], ["Pd", "18f", 0.072, 0.5619, 0.6662], ["Au", "18f", 0.034, 0.2792, 0.3347], ["Sb", "3a", 0, 0, 0]], "relaxed_in": "r²SCAN", "starting_structure": "a guess, made by putting other elements into another crystal's structure, and relaxing or resizing it with learned potentials"}, "ground_state": {"method": "r²SCAN", "program": "our DFT code", "energy_above_hull_meV_per_atom": 2, "magnetic_order": "none"}, "notes_on_the_results": {"notes": ["By Löwdin's projections in our DFT code, Au's d orbitals hold 9.73 electrons, and dxy + dx²−y² − (dxz + dyz)/2 − dz² is 0.00, with z along the axis of Vzz. These counts move charge from anions to cations, so they compare only between sites with like neighbours, and to about 0.03 electron. A positive imbalance makes Vzz more positive, but uneven p orbitals, which aren't counted, often outweigh it.", "The gradient at Pd1 and Pd2 is what is left of large parts that cancel. In our repeats of gradients over 0.3 × 10²¹ V/m² that passed our other checks, our DFT code's and VASP's sizes differed by over a quarter at 3 of 36 sites of Pd.", "The gradient at Au is less sure than the known error says. Those of linear gold(I) were 11 to 38% too small, and those of square-planar gold(III) up to 1.9 mm/s off, most of all where the measured one is near zero.", "At Pd1, Pd2 and Sb, a coarser mesh of k-points may change the gradient by up to a quarter, or by 0.04 × 10²¹ V/m² where it is small."]}, "run_times": {"this_property": ["Our DFT code, r²SCAN single point with electric field gradients (19 atoms, 9×9×9 k-mesh): 48 s on 16 vCPUs (Intel Xeon).", "Our DFT code, r²SCAN single point with electric field gradients on a coarser k-mesh as a check (19 atoms, 7×7×7 k-mesh): 87 s on 4 vCPUs (Intel Xeon).", "Our DFT code, r²SCAN single point (19 atoms, 7×7×7 k-mesh): 24 s on 16 vCPUs (AMD EPYC).", "Together these used 25 vCPU-minutes."]}}